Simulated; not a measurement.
{"formula": "NdYb3S6", "space_group": "P2_1/m", "property": "magnetic moments under pressure", "method": {"name": "r²SCAN+rVV10, from cells of slightly less and more volume with the shape and atoms relaxed, at 0 K", "program": "our DFT code", "known_error": "In our tests of r²SCAN on three strongly magnetic metals, the net moment's fall with pressure was within 12% of the measured one in two of them, but three times too small in YFe₂, and in 29 crystals whose d ln m/d ln V was 1 or more, another meta-GGA found no magnetic order in half, and typically differed by a factor of two in the rest; none of those tests used our PAW files with 4f in the core."}, "notes": ["The values leave out spin–orbit coupling.", "The remaining notes are on the crystal's structure and ground state.", "Nd is calculated as trivalent, with its 4f electrons held in the core, so their moment and levels are left out. Its PAW file is pslibrary's, regenerated with an added f projector that was set by agreement with VASP.", "r²SCAN binds trivalent Yb too weakly, by about 0.6 eV for each Yb atom beyond its usual error, and divalent YbCl₂ by 0.4, in our tests against measurement. It also puts Yb's filled 4f levels too high, which narrows the gap of a compound of divalent Yb or closes it.", "r²SCAN+rVV10 can give a metal moments that are too large, or that the real one lacks, and can choose the wrong order."], "caution": "Some of these results are doubtful; see the notes after them.", "structure": {"cell": {"a": 11.199, "b": 3.951, "c": 10.828, "beta": 108.45}, "sites": [["Nd", "2e", 0.1985, 0.25, 0.0526], ["Yb", "2e", 0.0015, 0.25, 0.685], ["Yb", "2e", 0.3339, 0.25, 0.4457], ["Yb", "2e", 0.5854, 0.25, 0.1615], ["S", "2e", 0.1079, 0.25, 0.4752], ["S", "2e", 0.2528, 0.25, 0.8025], ["S", "2e", 0.5544, 0.25, 0.393], ["S", "2e", 0.595, 0.25, 0.9173], ["S", "2e", 0.7704, 0.25, 0.7326], ["S", "2e", 0.9607, 0.25, 0.1158]], "relaxed_in": "r²SCAN+rVV10", "starting_structure": "a calculated one from the Materials Project"}, "values": {"log_moment_slope_with_log_volume": null, "hydrostatic_bulk_modulus_GPa": null}, "ground_state": {"method": "r²SCAN+rVV10", "program": "our DFT code", "energy_above_hull_meV_per_atom": 53, "magnetic_order_without_the_4f_moments_of_Nd": "antiferromagnetic"}, "notes_on_the_results": {"notes": ["Under pressure the cell has a strain that costs next to nothing, so no slope is given.", "Its elastic constants didn't settle whether the structure is mechanically stable, and these results are for it with its symmetry kept.", "The remaining notes are on the crystal's structure and ground state.", "The crystal's relaxation moved far from the starting structure.", "With an open 4f shell on Yb, the crystal may really have a gap: in our tests r²SCAN left none in NaYbS₂, to which HSE06 gave 2.2 eV."]}, "run_times": {"this_property": ["Our DFT code, r²SCAN+rVV10 relaxation in a fixed cell, with its SCF unconverged, 5 runs (20 atoms, 210 k-points, spin-polarised): 14 to 17 min each on 16 vCPUs (AMD EPYC), summing to 78 min.", "Our DFT code, r²SCAN+rVV10 relaxation in a fixed cell, 5 runs (20 atoms, 210 k-points, spin-polarised): from 51 min (5 steps) to 90 min (7 steps) on 32 vCPUs, summing to 5.9 h.", "Together these used 210 vCPU-hours."]}}